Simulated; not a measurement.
{"formula": "Rb3Mg2PuCl9", "space_group": "P-3m1", "property": "electric field gradients and quadrupole couplings", "method": {"name": "r²SCAN+U (U = 1 eV on Pu)", "program": "dft", "known_error": "In our tests on 74 crystals, none a known magnet or with a U, 83 quadrupole couplings lay typically 10% from the measured ones, but small ones can be far off, and in four salts with nearly degenerate d orbitals Fe's Mössbauer splittings were mostly 1.6 to 3 times too large."}, "notes": ["The gradients are for atoms at rest. Vzz is the tensor's principal value of largest size. A coupling is the size of eQVzz/h, for the isotope's tabulated quadrupole moment Q (Stone, IAEA, INDC(NDS)-0833, 2021). A site's number counts its element's sites in the structure's order.", "Spin–orbit coupling is left out, which can move the gradients at and beside Pu. In our tests it moved some heavy elements' by next to nothing, and Bi's in Bi₂Se₃ by over half.", "The gradients are those of the magnetic state, whose order, uneven filling of the orbitals or slight distortion can give a site a gradient or an asymmetry that the structure's symmetry forbids. Where it makes a site's atoms differ, the largest is given. An NQR line leaves out the hyperfine field of that order, which would split it.", "The remaining notes are on the crystal's structure and ground state.", "In our tests, r²SCAN+U put plutonium's dihalides, Pu₂Cl₅ and Pu₂Br₅ 40 to 110 meV per atom below mixtures of the metal and the trihalide. That is doubtful, since a study of the phase diagram of Pu and PuCl₃ found no lower chloride (Los Alamos report LADC-5728).", "The ground state's two gaps alone don't show whether spin–orbit coupling has inverted the bands.", "With spin–orbit coupling a gap in r²SCAN+U is usually too narrow, unless the bands are inverted, so it needn't be nearer the real one than the gap without.", "r²SCAN+U can choose the wrong magnetic order, or give one to a crystal that really has none."], "caution": "The crystal's structure or ground state is in some doubt; see the notes after the results.", "values": {"sites": {"Rb1": {"Vzz_1e21_V_per_m2": -0.078, "asymmetry": 0.39, "isotope": "87Rb", "quadrupole_coupling_size_MHz": 0.253, "highest_NQR_line_MHz": 0.129}, "Rb2": {"Vzz_1e21_V_per_m2": 0.45, "asymmetry": 0.0, "isotope": "87Rb", "quadrupole_coupling_size_MHz": 1.45, "highest_NQR_line_MHz": 0.723}, "Mg": {"Vzz_1e21_V_per_m2": 0.064, "asymmetry": 0.16, "isotope": "25Mg", "quadrupole_coupling_size_MHz": 0.308, "highest_NQR_line_MHz": 0.092}, "Pu": {"Vzz_1e21_V_per_m2": null}, "Cl1": {"Vzz_1e21_V_per_m2": 8.31, "asymmetry": 0.04, "Vzz_axis": "towards a neighbouring Mg", "isotope": "35Cl", "quadrupole_coupling_size_MHz": 16.4, "highest_NQR_line_MHz": 8.21}, "Cl2": {"Vzz_1e21_V_per_m2": 5.27, "asymmetry": 0.06, "Vzz_axis": "towards a neighbouring Mg", "isotope": "35Cl", "quadrupole_coupling_size_MHz": 10.4, "highest_NQR_line_MHz": 5.21}}}, "structure": {"cell": {"a": 7.315, "c": 9.158}, "sites": [["Rb", "1a", 0, 0, 0], ["Rb", "2d", "1/3", "2/3", 0.3134], ["Mg", "2d", "1/3", "2/3", 0.8462], ["Pu", "1b", 0, 0, 0.5], ["Cl", "3e", 0.5, 0, 0], ["Cl", "6i", 0.1753, 0.8247, 0.6874]], "relaxed_in": "r²SCAN+U (U = 1 eV on Pu)", "starting_structure": "a calculated one from the Alexandria database"}, "ground_state": {"method": "r²SCAN+U", "program": "dft", "energy_above_hull_meV_per_atom": 32, "magnetic_order": "ferromagnetic", "kind_of_order_is_decided_in_this_method": false}, "notes_on_the_results": {"notes": ["In 10²¹ V/m², Vzz comes out as −9.21 (asymmetry 0.28) at Pu. That isn't given as a value, since the f shell may be partly filled, and this calculation can't be relied on for which of its orbitals are filled.", "By Löwdin's projections, Cl1's p orbital along the axis of Vzz holds 1.87 electrons, and the two across it 1.96 each on average; Cl2's p orbital along the axis of Vzz holds 1.83 electrons, and the two across it 1.91 each on average. These counts move charge from anions to cations, so they compare only between sites with like neighbours, and to about 0.03 electron. In our tests an imbalance of under 0.2 electron followed the gradient poorly.", "The remaining notes are on the crystal's structure and ground state.", "The ground state's moments on plutonium are the spins alone, without the orbital moments that spin–orbit coupling brings. The real moments on plutonium, and their order, may be quite different, or they may vanish.", "The magnetic order is undecided, since the lowest states are too close to rank with confidence. The spins lie 7.3 Å or more apart and hardly couple, so they would be paramagnetic at all but the lowest temperatures.", "The gap depends on the order: in r²SCAN+U and on the same k-points, another state, with opposed spins and no net moment, has a gap that is 0.08 eV wider.", "An order of the f orbitals shifts atoms by up to 0.01 Å, which is averaged out in the structure that is given.", "The electrons with a U may settle in several states, and this is the lowest that a search found in this cell."]}, "run_times": {"this_property": ["r²SCAN+U single point with electric field gradients (15 atoms, 84 k-points, spin-polarised): 38 s on 16 vCPUs (Intel Xeon).", "r²SCAN+U single point (15 atoms, 84 k-points, spin-polarised): 34 s on 16 vCPUs (Intel Xeon).", "Together these used 19 vCPU-minutes."]}}